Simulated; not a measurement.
{"formula": "Y4Se3S2", "space_group": "C2/m", "property": "band gap", "method": {"name": "HSE06, without phonons or spin–orbit coupling", "program": "dft", "known_error": "In our tests HSE06 closed several narrow gaps, of up to 0.3 eV, and an optical one of 0.75 eV. A zero can also be false where the real crystal has a lower symmetry."}, "notes": ["The calculation keeps the crystal's symmetry, so it could miss a gap that needs orbitals or charges to order, or atoms to pair."], "structure": {"cell": {"a": 13.355, "b": 4.028, "c": 9.906, "beta": 121.43}, "sites": [["Y", "4i", 0.2072, 0, 0.3132], ["Y", "4i", 0.4055, 0, 0.1073], ["Se", "2a", 0, 0, 0], ["Se", "4i", 0.1928, 0, 0.7913], ["S", "4i", 0.3916, 0, 0.6096]], "relaxed_in": "r²SCAN+rVV10", "starting_structure": "a calculated one from the Alexandria database"}, "values": {"band_gap_eV": 0.0}, "ground_state": {"method": "r²SCAN+rVV10", "program": "dft", "energy_above_hull_meV_per_atom": 36, "band_gap_eV": 0.0, "magnetic_order": "none"}, "run_times": {"this_property": ["HSE06 single point with band energies (9 atoms, 81 k-points, bands at 11 k-points): 17 s on 16 vCPUs (AMD EPYC)."]}}